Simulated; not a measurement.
{"formula": "BaAg2GaSe4", "space_group": "I222", "property": "Bader charges", "method": {"name": "r²SCAN+rVV10, with Bader's analysis of the density", "program": "our DFT code", "known_error": "In our tests on over 100 crystals, our DFT code's and VASP's mean charges of an element differed by 0.01 e in the median, and by about 0.3 e at most, in perchlorates, where our DFT code's match a calculation with all the electrons."}, "notes": ["A Bader charge is not an oxidation state: in a salt it's usually smaller, and in an alloy it also counts how the atoms share the space.", "Our own script averages the atoms' charges, and gives any maximum of the density on a bond between two like atoms of a non-metal or metalloid to those atoms.", "Electrons between the atoms, as in an electride, count as an atom's unless the density has a maximum there."], "structure": {"cell": {"a": 7.06, "b": 7.165, "c": 8.032}, "sites": [["Ag", "4i", 0, 0, 0.3043], ["Ba", "2b", 0.5, 0, 0], ["Ga", "2d", 0, 0.5, 0], ["Se", "8k", 0.1981, 0.3007, 0.1662]], "relaxed_in": "r²SCAN+rVV10", "starting_structure": "a calculated one from the Alexandria database"}, "values": {"mean_charges_e": {"Ag": 0.34, "Ba": 1.46, "Ga": 1.08, "Se": -0.8}, "mean_basin_volumes_Å3": {"Ag": 21.6, "Ba": 25.9, "Ga": 13.7, "Se": 30.1}}, "ground_state": {"method": "r²SCAN+rVV10", "program": "our DFT code", "energy_above_hull_meV_per_atom": 10, "magnetic_order": "none"}, "run_times": {"this_property": ["Our DFT code, r²SCAN+rVV10 single point with Bader charges (8 atoms, 432 k-points): 42 s on 4 vCPUs (AMD EPYC)."]}}